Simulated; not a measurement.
{"formula": "Ga2TiF8", "space_group": "C2/m", "property": "effective masses", "method": {"name": "r²SCAN+U without spin–orbit coupling or phonons, as the bare bands' conductivity masses, averaged over each edge's carriers at 300 K", "program": "The DFT code and BoltzTraP2 26.3.1", "known_error": "We have no test on bands as narrow as its electrons', whose masses depend strongly on the functional and the U, and whose real carriers often hop as small polarons."}, "notes": ["A carrier's mass is the harmonic mean over directions.", "The distance to the next band is the least at one k-point, among the states within 0.1 eV of the edge.", "Values are capped at 50 mₑ. A heavier mass is only rough, and the interpolation's noise can make it far too light.", "Coordinates of k are in the reciprocal axes of the conventional cell.", "The remaining notes are on the crystal's structure and ground state.", "In our tests on five chlorides and bromides, the gap in r²SCAN with a U was up to 1.5 eV too narrow. We have tested no fluoride, whose gap may be several eV too narrow."], "structure": {"cell": {"a": 8.358, "b": 6.844, "c": 5.111, "beta": 92.55}, "sites": [["Ga", "4i", 0.4448, 0, 0.7793], ["Ti", "2a", 0, 0, 0], ["F", "4i", 0.2053, 0, 0.8646], ["F", "4i", 0.3609, 0, 0.4353], ["F", "8j", 0.0649, 0.1973, 0.2379]], "relaxed_in": "r²SCAN+U (U = 1.4 eV on Ti)", "starting_structure": "a calculated one from the Alexandria database"}, "values": {"electron_mass_mₑ": 5.8, "electron_masses_by_direction_mₑ": {"along b": 1.9, "along a": "over 50", "normal to the ab plane": "over 50"}, "electron_density_of_states_mass_mₑ": 20, "effective_density_of_conduction_states_at_300_K_per_cm3": 2.3e+21, "conduction_bottom_at": "zone-boundary point k = (0.5, 0.5, −0.5)", "distance_to_the_next_conduction_band_eV": 0.0, "hole_mass_mₑ": 1.5, "hole_masses_by_direction_mₑ": {"along b": 0.8, "at 26° from the normal to the ab plane": 2.3, "at 5° from [10−1]": 3.2}, "hole_density_of_states_mass_mₑ": 2.6, "effective_density_of_valence_states_at_300_K_per_cm3": 1.1e+20, "valence_top_at": "zone-boundary point k = (0.5, 0.5, −0.5)", "distance_to_the_next_valence_band_eV": 2.73}, "ground_state": {"method": "r²SCAN+U", "program": "dft", "energy_above_hull_meV_per_atom": 91, "magnetic_order": "none"}, "notes_on_the_results": {"notes": ["Electrons, whose edge lies at the zone-boundary point k = (0.5, 0.5, −0.5): 1.95 mₑ along b, 160 along a and 720 normal to the ab plane, with a harmonic mean of 5.75. Their density-of-states mass, with all bands and valleys, is 20.4 mₑ. At the edge's own wavevector, the next band lies 0.10 eV higher. Among the states within 0.1 eV of the edge, that vertical distance falls to zero."]}, "run_times": {"this_property": ["r²SCAN+U single point with band energies, 5 runs (11 atoms, 288 k-points): from 10 s (bands at 109 k-points) to 14 s (bands at 320 k-points) on 16 vCPUs (AMD EPYC), summing to 59 s.", "BoltzTraP2, band interpolation and Boltzmann transport (11 atoms, 4 bands, 632 irreducible k-points): 8 s on 4 vCPUs (Intel Xeon).", "Together these used 16 vCPU-minutes."]}}